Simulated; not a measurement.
{"formula": "MgCd7Te8", "space_group": "F-43m", "property": "point defect", "of": {"defect": "Cd on Te's site", "site": ["Te", "16e", 0.625, 0.625, 0.625]}, "method": {"name": "r²SCAN+rVV10 supercell at one k-point, searched from several starting structures in PBEsol, corrected for its size, and set against HSE06's band edges", "program": "VASP 6.6.1, with our DFT code for the band edges and the permittivity, and pydefect 0.10.1 for the correction", "known_error": "This sort of defect wasn't checked systematically, but donors' levels deeper than 0.1 eV were 0.4 eV from measured ones on average, and anion vacancies' 0.6 eV; formation energies were 0.5 eV off for Schottky and Frenkel pairs, nearly all in halides, and a like calculation of neutral oxygen vacancies was 0.8 eV off."}, "notes": ["The remaining notes are on the crystal's structure and ground state.", "The gap in r²SCAN+rVV10 is typically 20 to 30% too narrow, by our tests.", "With spin–orbit coupling a gap in r²SCAN+rVV10 is usually too narrow, so it needn't be nearer the real one than the gap without."], "caution": "Some of these results are doubtful; see the notes after them.", "structure": {"cell": {"a": 13.013}, "sites": [["Mg", "4a", 0, 0, 0], ["Cd", "4b", 0.5, 0.5, 0.5], ["Cd", "24g", 0.0007, 0.25, 0.25], ["Te", "16e", 0.1236, 0.1236, 0.1236], ["Te", "16e", 0.625, 0.625, 0.625]], "relaxed_in": "r²SCAN+rVV10", "starting_structure": "an ordered model of a disordered alloy, made by putting other elements into a structure from the Materials Project or the Crystallography Open Database and relaxing it with the learned potential PET-OMat"}, "values": {"host_band_gap_eV": 1.76, "stable_charges": [2, 1, 0, -1], "transition_levels": [{"charges": "+2/+1", "above_valence_band_eV": 0.95, "below_conduction_band_eV": 0.81}, {"charges": "+1/0", "above_valence_band_eV": 0.98, "below_conduction_band_eV": 0.78}, {"charges": "0/-1", "above_valence_band_eV": 1.6, "below_conduction_band_eV": 0.16}], "formation_energy_with_fermi_level_at_valence_band_top_eV": {"+2": 0.22, "+1": 1.17, "0": 2.15, "-1": 3.75, "-2": 5.77}, "formation_energy_with_fermi_level_in_mid_gap_eV": 1.98, "growth_for_these_energies": {"favours_the_defect": "most", "chemical_potentials_from_elements_at_0_K_eV": {"Cd": 0.0, "Te": -1.03}, "in_equilibrium_with": ["elemental Cd", "solid MgTe from the Materials Project"]}, "opposite_growth": {"chemical_potentials_from_elements_at_0_K_eV": {"Cd": -0.94, "Te": -0.09}, "in_equilibrium_with": ["solid CdTe from the Materials Project", "solid MgTe₂ from the Materials Project"], "adds_to_formation_energy_eV": 1.89}, "unpaired_electrons": {"+2": 0, "+1": 1, "0": 0, "-1": 1}, "capture_of_a_carrier": {"charge_before": 1, "captures": "hole", "zero_phonon_line_eV": 0.95, "relaxation_energy_eV": 0.29, "mean_phonon_energy_meV": 12, "huang_rhys_factor": null, "classical_barrier_to_nonradiative_capture_eV": 0.37, "emission_peak_if_radiative_eV": 0.66, "emission_width_at_300_K_eV": 0.29}}, "ground_state": {"method": "r²SCAN+rVV10", "program": "our DFT code", "energy_above_hull_meV_per_atom": 1, "magnetic_order": "none"}, "notes_on_the_results": {"notes": ["Charges from +2 to −4 were calculated, in a supercell of 64 atoms whose images lie 13.0 Å apart. There, at one mean-value k-point, away from Γ, VASP relaxed 21 defect structures with PBEsol, and then, with r²SCAN+rVV10, the best at each charge that the defect held. A relaxation stops, often at its first step in the second functional, once it is predicted to gain under 4 meV more in the first or 8 meV in the second, and that gain is counted. One that runs out of steps may have up to 50 meV left. The size correction (after Kumagai and Oba) uses a static permittivity of 9.9. Of two sites it is on the one that is lowest at a charge of −4, by 0.83 eV in PBEsol. Its other charges were started only there, and on another site its levels may differ.", "Aligned by the mean electrostatic potential, HSE06's valence-band top lies 0.23 eV below r²SCAN+rVV10's, and its conduction-band bottom 0.17 eV above r²SCAN+rVV10's, whose gap is 1.36 eV with the supercell's settings. These values leave out spin–orbit coupling, which narrows the ground state's gap by 0.26 eV. Unless it is said below, a deep level stays put while those edges move, so its depth changes by that edge's shift.", "At a charge of −1, with one unpaired electron and 52% of the atoms' spin on three Cd, it has 4 Cd at 2.68 to 2.88 Å, where Te had 4 Cd at 2.82 Å, and lies 0.4 Å off the site, and one Cd atom has moved 1.2 Å off its site. At a charge of 0, it has 4 Cd at 2.71 to 3.02 Å, where Te had 4 Cd at 2.82 Å, and lies 0.5 Å off the site, and 2 Cd atoms have moved 0.9 Å off their sites. At a charge of +1, with one unpaired electron and 45% of the atoms' spin on two Cd, it has 4 Cd at 2.83 to 3.19 Å, where Te had 4 Cd at 2.82 Å. At a charge of +2, it has 3 Cd at 3.01 to 3.07 Å, where Te had 4 Cd at 2.82 Å, and lies 1.2 Å off the site, and one Cd atom has moved 0.7 Å away from the defect's site.", "At a charge of −2 it or the atoms near it can rearrange, but the best such structure that was found misses being stable by 0.26 eV where it comes nearest: it has 4 Cd at 2.62 to 2.81 Å, where Te had 4 Cd at 2.82 Å, and lies 0.8 Å off the site, and one Cd atom has moved 1.3 Å towards the defect's site.", "These energies put the crystal 1 meV per atom above its competing phases of other formulas, which is within the functional's error, so it is taken as level with them, which narrows the chemical potentials' range or fixes them.", "At a charge of +1 the defect can capture a hole from the valence-band top, which frees 0.95 eV. The atoms then move, by 15.8 amu^½ Å in mass-weighted distance, and give 0.29 eV to phonons, so the emission peaks at 0.66 eV. Of that relaxation, 0.04 eV is the correction for the cell's size, mostly for the ions' polarisation beyond it. The motion and its forces are only those within the cell. By the forces that set off that motion, the phonons' mean energy is 12 meV, and so the Huang–Rhys factor is 24. That makes the band 0.14 eV wide at half its height in the cold, and 0.29 eV at 300 K. The two states' parabolas cross 0.37 eV up, which is the classical barrier to capture without light. Any error in HSE06's gap passes into these energies. Stiff modes rule the phonons' mean energy, and far softer ones the atoms' motion, so that Huang–Rhys factor can't be trusted. In our tests in GaN, this method's emission peaks were 0.15 to 0.9 eV too low.", "With the Fermi level at the valence-band top, the formation energy is 8.38 eV at a charge of −3 and 10.89 eV at −4. By these runs those charges are never stable, and in a larger cell the defect may not keep them.", "The level (0/−1) lies inside r²SCAN's own conduction band, and would leave the gap if it moved with that edge to HSE06's. The charge +1 is stable by only 0.02 eV, which is within this method's error, so it may not be stable at all. Only the nearest neighbours are listed, so longer bonds may be left out.", "The remaining notes are on the crystal's structure and ground state.", "The ground state's band edges weren't searched for again with spin–orbit coupling, so its gap with that may be too wide."]}, "run_times": {"this_property": ["Our DFT code, r²SCAN single point, 2 runs (16 atoms): 9 s (16 k-points) and 15 s (4×4×4 k-mesh) on 4 vCPUs (AMD EPYC).", "Our DFT code, r²SCAN single point with band energies, 3 runs (16 atoms): from 10 s (16 k-points, bands at 2 k-points) to 31 s (16 k-points, bands at 22 k-points) on 4 vCPUs, summing to 62 s.", "Our DFT code, HSE06 single point (16 atoms, 3×3×3 k-mesh): 90 s on 16 vCPUs (AMD EPYC).", "Our DFT code, r²SCAN DFPT Γ-point phonons, permittivity and Born charges with their ground state (16 atoms, 4×4×4 k-mesh, 4×4×4 k-mesh for the density and further k-points of its own for the field's response): 2.1 min on 16 vCPUs (AMD EPYC).", "pydefect, finite-size charge corrections, 25 runs: 2 to 4 s each on 4 vCPUs, summing to 68 s.", "Its runs, timed or not, include those on the perfect crystal, and any on an element, but not those behind its hull of competing phases."]}}